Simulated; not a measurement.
{"formula": "SrTiN2", "space_group": "P4/nmm", "property": "point defect", "of": {"defect": "Eu on Sr's site"}, "method": {"name": "r²SCAN supercell at one k-point, searched from several starting structures in PBEsol, relaxed in VASP, given its energies by single points in our DFT code, corrected for its size, and set against HSE06's band edges", "program": "VASP 6.6.1 for the supercells' structures, with our DFT code for their energies, our DFT code for the band edges and the permittivity, and pydefect 0.10.1 for the correction", "known_error": "Levels of a 4f shell weren't checked against measurement, but in r²SCAN Eu's lay 1.1 and 2.9 eV nearer the valence band, in two crystals, than an empirical model of spectra puts them; formation energies were 0.5 eV off for Schottky and Frenkel pairs, nearly all in halides, and a like calculation of neutral oxygen vacancies was 0.8 eV off. All those tests but the oxygen vacancies' had VASP's energies for the supercells, and not our DFT code's. The cells weren't relaxed again in our DFT code, which would usually change the energies only slightly. A capture's relaxation and emission peak are more sensitive to that."}, "notes": ["Charges from +3 to −1 were calculated, in a supercell of 64 atoms whose images lie 10.9 Å apart. There, at one mean-value k-point, away from Γ, VASP relaxed 19 defect structures with PBEsol, and then, with r²SCAN, the best at each charge that the defect held. A relaxation stops, often at its first step in the second functional, once it is predicted to gain under 4 meV more in the first or 8 meV in the second, and that gain is counted. One that runs out of steps may have up to 50 meV left. The size correction (after Kumagai and Oba) uses a static permittivity of 19 to 28 by axis.", "Where Eu has a partly filled d or f shell, its levels are less sure, since r²SCAN misplaces such a shell. Spin–orbit coupling is left out, though it is strong in the f shell of Eu.", "The remaining notes are on the crystal's structure and ground state.", "The gap in r²SCAN is typically 20 to 30% too narrow, by our tests."], "caution": "Some of these results are doubtful; see the notes after them.", "structure": {"origin_choice": 2, "cell": {"a": 3.879, "c": 7.706}, "sites": [["Sr", "2c", 0.25, 0.25, 0.3382], ["Ti", "2c", 0.25, 0.25, 0.9133], ["N", "2a", 0.75, 0.25, 0], ["N", "2c", 0.25, 0.25, 0.6765]], "relaxed_in": "r²SCAN", "starting_structure": "a calculated one from the Materials Project"}, "values": {"host_band_gap_eV": 1.96, "stable_charges": [1, 0], "transition_levels": [{"charges": "+1/0", "above_valence_band_eV": 1.17, "below_conduction_band_eV": 0.78}], "formation_energy_with_fermi_level_at_valence_band_top_eV": {"+2": -0.86, "+1": -1.08, "0": 0.1}, "formation_energy_with_fermi_level_in_mid_gap_eV": -0.1, "growth_for_these_energies": {"favours_the_defect": "most", "chemical_potentials_from_elements_at_0_K_eV": {"Eu": -0.19, "Sr": 0.0}, "in_equilibrium_with": ["solid EuTiN₂ (structure by analogy)"]}, "unpaired_electrons": {"+1": 6, "0": 7}, "capture_of_a_carrier": {"charge_before": 0, "captures": "hole", "zero_phonon_line_eV": 1.17, "relaxation_energy_eV": null, "mean_phonon_energy_meV": null, "huang_rhys_factor": null, "classical_barrier_to_nonradiative_capture_eV": null, "emission_peak_if_radiative_eV": null, "emission_width_at_300_K_eV": null}}, "ground_state": {"method": "r²SCAN", "program": "our DFT code", "energy_above_hull_meV_per_atom": 0, "magnetic_order": "none"}, "notes_on_the_results": {"notes": ["Aligned by the mean electrostatic potential, HSE06's valence-band top lies 0.46 eV below r²SCAN's, and its conduction-band bottom 0.32 eV above r²SCAN's, whose gap is 1.17 eV with the supercell's settings. Unless it is said below, a deep level stays put while those edges move, so its depth changes by that edge's shift.", "The formation energies and levels are from single points in our DFT code with r²SCAN, at the same k-point, on the structures that VASP relaxed: the perfect cell's and the defect's at charges of +3, +2, +1 and 0. The elements' energies are our DFT code's too, as the chemical potentials are. The structures, the spins, the orbitals that decide which states count and the relaxation that follows a capture are VASP's. So are r²SCAN's own gap and band edges above. Any other structure's energy is VASP's, plus the two codes' difference at the nearest of those charges.", "At a charge of +1, with six unpaired electrons and 92% of the atoms' spin on one Eu, it has 5 N at 2.46 to 2.64 Å, where Sr had 5 N at 2.61 to 2.75 Å. At a charge of 0, with seven unpaired electrons and 96% of the atoms' spin on one Eu, it has 5 N at 2.54 to 2.71 Å, where Sr had 5 N at 2.61 to 2.75 Å.", "At a charge of 0 the defect can capture a hole from the valence-band top, which frees 1.17 eV. The energy that the atoms then give to phonons is uncertain, since before they move the captured carrier may lie partly in a band, so it isn't given, and nor is what follows from it. Any error in HSE06's gap passes into these energies. Transitions within Eu's own d or f shells weren't calculated.", "With the Fermi level at the valence-band top, the formation energy is 0.47 eV at a charge of +3. By these runs that charge is never stable, and in a larger cell the defect may not keep it.", "N₂ is taken as no richer than at 1000 K and 1 bar, and all else is at 0 K. With the Fermi level less than 1.08 eV above the valence-band top its energy is below zero, so it would form until it had pushed the Fermi level back.", "At a charge of +2, where it isn't stable, the last carriers may be the band's own, which only so small a cell holds near the defect. Each charge's spin was set by Hund's rule. Only the nearest neighbours are listed, so longer bonds may be left out."]}, "run_times": {"this_property": ["Our DFT code, r²SCAN single point, 6 runs: from 4 s (8 atoms, 72 k-points) to 70 s (64 atoms, 1 k-point, spin-polarised, charged cell) on 4 vCPUs, summing to 4.2 min.", "Our DFT code, HSE06 single point with band energies (8 atoms, 128 k-points, bands at 4 k-points): 36 s on 16 vCPUs (Intel Xeon).", "Our DFT code, r²SCAN single point with band energies (8 atoms, 216 k-points, bands at 4 k-points): 6 s on 4 vCPUs (Intel Xeon 6975P-C).", "Our DFT code, r²SCAN DFPT Γ-point phonons, permittivity and Born charges with their ground state (8 atoms, 192 k-points, further k-points of its own for the field's response): 53 s on 4 vCPUs (Intel Xeon 6975P-C).", "pydefect, finite-size charge corrections, 24 runs: 2 to 4 s each on 4 vCPUs, summing to 58 s.", "Its runs, timed or not, include those on the perfect crystal, and any on an element, but not those behind its hull of competing phases."]}}